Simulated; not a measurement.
{"formula": "MgAgInSn", "space_group": "Cm", "property": "Mössbauer parameters", "of": {"nucleus": "119Sn"}, "method": {"name": "r²SCAN", "program": "dft", "known_error": "In our tests its isomer shifts missed 27 measured ones by 0.12 mm/s on average, and its splittings were typically a quarter off, and too large for tin(II)."}, "notes": ["The parameters are for atoms at rest. Velocities are for the γ ray of 23.87 keV. The splitting has the sign of eQVzz, for the excited level's tabulated quadrupole moment Q of −132 mb (Stone, IAEA, INDC(NDS)-0833, 2021).", "The isomer shift is against CaSnO₃ or SnO₂, from the density at the nucleus by a straight line that is fitted to the measured shifts of 27 sites. How well it ranks similar crystals hasn't been tested.", "Spin–orbit coupling is left out, which can move the gradients at and beside In and Sn. In our tests it moved some heavy elements' by next to nothing, and Bi's in Bi₂Se₃ by over half.", "The remaining notes are on the crystal's structure and ground state.", "r²SCAN puts grey tin, the reference for Sn, about 0.1 eV per atom too far below white tin, the metal (against the real difference in Mehl et al., arXiv:2010.07168). So a metal's formation energy can be about 0.1 eV too high for each Sn atom, as our fit to measured intermetallics also finds, with a wide scatter. That changes its energy above the hull only where elemental Sn is a competing phase."], "caution": "The crystal's structure or ground state is in some doubt; see the notes after the results.", "structure": {"cell": {"a": 8.998, "b": 4.422, "c": 5.999, "beta": 126.28}, "sites": [["Mg", "2a", 0, 0, 0], ["Ag", "2a", 0.3892, 0, 0.2126], ["In", "2a", 0.1692, 0, 0.6438], ["Sn", "2a", 0.7622, 0, 0.3808]], "relaxed_in": "r²SCAN", "starting_structure": "a calculated one from the Alexandria database"}, "values": {"sites": {"Sn": {"isomer_shift_mm_per_s": 2.09, "quadrupole_splitting_mm_per_s": -0.65, "Vzz_1e21_V_per_m2": 7.33, "asymmetry": 0.62, "Vzz_axis": "at 36° to its shortest bond (to Ag)"}}}, "ground_state": {"method": "r²SCAN", "program": "dft", "energy_above_hull_meV_per_atom": 92, "magnetic_order": "none"}, "notes_on_the_results": {"notes": ["By Löwdin's projections, Sn's valence shell holds 1.54 s and 3.30 p electrons, of which the p orbital along the axis of Vzz holds 1.00 electrons, and the two across it 1.15 each on average. These counts move charge from anions to cations, so they compare only between sites with like neighbours, and to about 0.03 electron. In our tests an imbalance of under 0.2 electron followed the gradient poorly. In a few test crystals an s electron was worth about +3.6 mm/s of shift, and a p electron −0.4.", "The remaining notes are on the crystal's structure and ground state.", "The crystal's relaxation moved far from the starting structure."]}, "run_times": {"this_property": ["r²SCAN single point with electric field gradients, 2 runs (4 atoms): 28 s (4,356 k-points) and 51 s (10,816 k-points) on 16 vCPUs.", "r²SCAN single point (4 atoms, 2,376 k-points): 30 s on 16 vCPUs (Intel Xeon).", "Together these used 29 vCPU-minutes."]}}